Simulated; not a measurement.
{"formula": "HfZrMoRh", "space_group": "P4mm", "property": "optical response and colour of a metal", "method": {"name": "r²SCAN", "program": "dft", "known_error": "In our tests on 21 metals, its reflectance near 633 nm missed the measured one by 4 percentage points in the median, but by 19 to 28 in copper, TiN and AuAl₂, and in an earlier test by 38 in VN."}, "notes": ["The spectrum is that of independent particles, without local fields or spin–orbit coupling. The free electrons' damping isn't calculated, but taken as 0.1 eV. The transitions between bands are smeared by 0.1 eV, and their lifetimes, which would smooth peaks and dips, are left out.", "A reflectance is a flat surface's at normal incidence, and the colour is that of its mirror reflection in daylight. They and ε are means over polarisations. The film is free-standing and has that mean ε, and the sunlight is AM1.5G. The sphere is far smaller than the wavelength, and a value for a range is a mean over photon energy.", "The lowest plasmon is taken as the first energy at which ε₁ rises through zero with an ε₂ under 2, or under 5 if that zero is sharp. The strongest peak of energy loss can lie far higher. Over 8 eV ε₁ often grazes zero, so the plasmon can be many eV wide, and another zero could have counted. Its energy hasn't been tested against measurement."], "structure": {"cell": {"a": 3.29, "c": 6.593}, "sites": [["Hf", "1a", 0, 0, 0], ["Zr", "1a", 0, 0, 0.4984], ["Mo", "1b", 0.5, 0.5, 0.2484], ["Rh", "1b", 0.5, 0.5, 0.7528]], "relaxed_in": "r²SCAN", "starting_structure": "a calculated one from the Alexandria database"}, "values": {"unscreened_plasma_energy_of_free_electrons_eV": 4.51, "least_unscreened_plasma_energy_over_polarisations_eV": 4.22, "polarisation_of_plasmon_and_onset": "none, as they are those of the mean ε", "lowest_plasmon_eV": 12.51, "interband_onset_eV": null, "reflectance_percent": {"450 nm": 50, "550 nm": 53, "633 nm": 57, "650 nm": 58}, "permittivity_at_633_nm": {"ε1": -2.2, "ε2": 22}, "interband_ε2": {"0.5 eV": 86, "0.75 eV": 60, "1 eV": 48, "1.25 eV": 34, "1.5 eV": 29, "2 eV": 21, "3 eV": 19, "5 eV": 12}, "plasmonic_quality_−ε1/ε2_at_633_nm": 0.1, "colour_CIELAB": {"L*": 78, "a*": 4, "b*": 3, "C*": 5}, "sunlight_absorbed_by_an_opaque_piece_percent": 39, "daylight_through_a_10_nm_film_percent": 24, "width_of_hyperbolic_range_eV": 0.0, "absorption_of_a_small_sphere_in_water_um2_per_um3": {"400 to 700 nm": 13, "700 to 1350 nm": 4.4}, "mean_interband_ε2_from_800_to_2500_nm": 49}, "ground_state": {"method": "r²SCAN", "program": "dft", "energy_above_hull_meV_per_atom": 37, "magnetic_order": "none"}, "notes_on_the_results": {"notes": ["The free electrons' plasma energy is 4.51 eV (4.6 across c and 4.2 along c). The mean ε₁ first rises through zero at 2.26 eV, but with an ε₂ of 17 that is too damped to count as a plasmon. The lowest zero that is sharp, or has little loss, is the plasmon at 12.51 eV.", "The mean ε₂ of the transitions between bands is already over 1 at 0.3 eV, the lowest energy that is looked at, so no onset is given. A clear window, in which it stays under 1 just above the plasmon, is looked for only where the plasmon lies under 5 eV.", "At 633 nm, by axis, ε is −5.0 + 22i across c and 3.5 + 21i along c. Depending on the polarisation, it reflects 60% across c and 52% along c, a contrast of 8 points.", "The absorption of a small sphere of it in water has no strong, clear peak between 0.5 and 5 eV, but rises to 45 μm² per μm³ by 5 eV. The sphere's plasmon needs ε₁ near −3.5 and a small ε₂.", "From 1.63 eV to 2.34 eV, ε₁ is negative for one polarisation and positive for another, and that is the widest of several such stretches. But to count as hyperbolic it has to be larger in size than ε₂ in both, and no such range is 0.05 eV wide. Within that stretch it comes nearest at 2.20 eV, where ε is −4.2 + 17i across c and 5.0 + 20i along c."]}, "run_times": {"this_property": ["r²SCAN single point with independent-particle optics (4 atoms, 800 k-points, 400-point k-mesh for the optics, 77 bands, k·p interpolation between the k-points): 60 s on 4 vCPUs (Intel Xeon)."]}}